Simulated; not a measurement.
{"formula": "Sr2As6O11", "space_group": "P1", "property": "spin–orbit splittings at the band edges", "method": {"name": "r²SCAN with spin–orbit coupling", "program": "dft", "known_error": "In our tests on 11 semiconductors with no atom heavier than tellurium, r²SCAN's split-off energies were typically 5% under the measured ones (in Carrier and Wei, arXiv:cond-mat/0403409), while its gaps are usually too narrow, and its spin splittings have had only one test against measurement (Sakano et al., arXiv:1205.3005)."}, "notes": ["The bands, and so the gap, were made self-consistent with spin–orbit coupling, with no atom moved.", "Coordinates of k are in the reciprocal axes of the conventional cell.", "The remaining notes are on the crystal's structure and ground state.", "The gap in r²SCAN is typically 20 to 30% too narrow, by our tests."], "values": {"r²SCAN_gap_without_the_coupling_eV": 3.47, "r²SCAN_gap_with_the_coupling_eV": 3.47, "valence_top_at": "zone-boundary point k = (0.5, 0, 0)", "conduction_bottom_at": "Γ", "valence_spin_splitting_meV": 0, "valence_spin_splitting_coefficient_α_eV_Å": "under 0.05", "conduction_spin_splitting_meV": 0, "conduction_spin_splitting_coefficient_α_eV_Å": "under 0.05"}, "structure": {"cell": {"a": 5.206, "b": 6.895, "c": 8.998, "alpha": 70.06, "beta": 84.93, "gamma": 82.23}, "sites": [["Sr", "1a", 0, 0, 0], ["Sr", "1a", 0.4536, 0.6241, 0.8458], ["As", "1a", 0.0386, 0.9151, 0.5452], ["As", "1a", 0.4752, 0.7053, 0.3458], ["As", "1a", 0.4963, 0.1886, 0.2569], ["As", "1a", 0.5069, 0.1588, 0.7162], ["As", "1a", 0.9704, 0.4447, 0.1708], ["As", "1a", 0.979, 0.4305, 0.6253], ["O", "1a", 0.0127, 0.6357, 0.9973], ["O", "1a", 0.1131, 0.9737, 0.7042], ["O", "1a", 0.2036, 0.7481, 0.2474], ["O", "1a", 0.2275, 0.2472, 0.1308], ["O", "1a", 0.233, 0.3357, 0.7656], ["O", "1a", 0.3563, 0.773, 0.5235], ["O", "1a", 0.5166, 0.9645, 0.893], ["O", "1a", 0.6258, 0.9482, 0.2361], ["O", "1a", 0.7089, 0.3353, 0.1018], ["O", "1a", 0.7331, 0.3168, 0.7689], ["O", "1a", 0.8899, 0.6741, 0.6577]], "relaxed_in": "r²SCAN", "starting_structure": "a guess, made by putting other elements into another crystal's structure, and relaxing or resizing it with learned potentials"}, "ground_state": {"method": "r²SCAN", "program": "dft", "energy_above_hull_meV_per_atom": 5, "magnetic_order": "none"}, "notes_on_the_results": {"notes": ["Without the coupling, neither edge is a threefold level that lies clear of the other bands, so no split-off energy is given.", "Spins at the valence edge: the band's two branches lie within 1 meV of each other. Near the zone-boundary point k = (0.5, 0, 0) they have no splitting that is linear in k, or one with a coefficient under 0.05 eV Å. The fit gives about 0.020, which is too small to be resolved here.", "Spins at the conduction edge: the band's two branches lie within 1 meV of each other. Near Γ they have no splitting that is linear in k, or one with a coefficient under 0.05 eV Å. The fit gives about 0.037, which is too small to be resolved here."]}, "run_times": {"this_property": ["r²SCAN+SOC single point with band energies (19 atoms, 36 k-points, with a search for the band edges over many further k-points): 89 s on 16 vCPUs (AMD EPYC)."]}}